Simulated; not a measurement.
{"formula": "KZnPO4", "space_group": "Pna2_1", "property": "relaxed structure and formation energy", "method": {"name": "r²SCAN", "program": "dft", "known_error": "On oxides and halides in our tests, it missed measured formation enthalpies by 0.07 eV per atom and volumes by 1% on average. Its competing phases and elements may have used any of our builds. Put on one zero, their energies agreed within 0.13 meV per atom in nine of ten, but about one magnetic run in fifty ended in another state."}, "notes": ["A learned potential took the relaxation's first steps, and DFT finished it. No distortion of lower symmetry was looked for, except any that an order of spins or orbitals brings, so the crystal may be unstable against one.", "The hull is built from a list of measured and predicted phases of these elements, in the same method. Most of those were relaxed by a learned potential and then loosely by DFT, which in a few left the potential's cell as it was.", "A label such as O1 counts that element's sites, in the structure's order.", "The formation energy is relative to bcc K, hcp Zn, black P (measured enthalpies usually start from red P or else from white P, which lies higher) and O₂ molecules.", "A real form can lie above another if it is made at high pressure or temperature. DFT can also misrank two forms, as r²SCAN puts rutile above anatase, and hcp Co above bcc.", "The gap in r²SCAN is typically 20 to 30% too narrow, by our tests."], "values": {"formation_energy_eV_per_atom": -2.307, "energy_above_hull_meV_per_atom": 10, "cohesive_energy_eV_per_atom": 4.75, "band_gap_eV": 4.77, "gap_is_direct": false, "least_direct_gap_eV": 4.78, "density_g_per_cm3": 3.26, "volume_Å3_per_atom": 14.5, "magnetic_order": "none", "dimensions_of_bonding": 3, "is_polar": true, "nearest_neighbours_Å": {"P–O": 1.53, "Zn–O": 1.93, "K–O": 2.7}, "neighbours": {"K": "10 O at 2.70 to 3.54 Å and 3 Zn (1 at 3.50, 1 at 3.54 and 1 at 3.58 Å) [1 more O at 3.80 Å]", "Zn": "4 O (2 at 1.93, 1 at 1.94 and 1 at 1.95 Å) [ZnO₄ tetrahedron, angles 102 to 114°]", "P": "4 O (1 at 1.53, 1 at 1.54 and 2 at 1.55 Å)", "O1": "1 P at 1.53 Å, 1 Zn at 1.94 Å (P–O–Zn 170°) and 3 K (1 at 3.05, 1 at 3.10 and 1 at 3.23 Å)", "O2": "1 P at 1.55 Å, 1 Zn at 1.95 Å (P–O–Zn 118°) and 3 K (1 at 2.75, 1 at 3.24 and 1 at 3.54 Å)", "O3": "1 P at 1.54 Å, 1 Zn at 1.93 Å (P–O–Zn 130°) and 2 K at 2.79 and 2.96 Å", "O4": "1 P at 1.55 Å, 1 Zn at 1.93 Å (P–O–Zn 121°) and 2 K at 2.70 and 3.04 Å"}, "shortest_distances_of_other_pairs_Å": {"K–P": 3.55}, "lowest_mixture_of_other_formulas": [{"formula": "K2ZnP2O7", "space_group": "P4_2/mnm", "share_of_atoms": 0.857, "formation_energy_eV_per_atom": -2.386, "structure_is_from": "the Materials Project"}, {"formula": "ZnO", "space_group": "P6_3mc", "share_of_atoms": 0.143, "formation_energy_eV_per_atom": -1.636, "structure_is_from": "the Materials Project"}], "energy_above_that_mixture_meV_per_atom": -28}, "measured": ["Measured: volume 15.30 Å³/atom (diffraction)."], "structure": {"cell": {"a": 8.513, "b": 8.991, "c": 5.305}, "sites": [["K", "4a", 0.0029, 0.236, 0], ["Zn", "4a", 0.1965, 0.5845, 0.0092], ["P", "4a", 0.2087, 0.4238, 0.506], ["O", "4a", 0.0303, 0.4214, 0.48], ["O", "4a", 0.2178, 0.9366, 0.7398], ["O", "4a", 0.235, 0.7815, 0.1404], ["O", "4a", 0.2375, 0.0592, 0.1637]], "relaxed_in": "r²SCAN", "before_relaxation": {"source": "a calculated one from the Materials Project", "space_group": "Pna2_1", "cell": {"a": 8.522, "b": 8.96, "c": 5.271}, "sites": [["K", "4a", 0.0045, 0.2348, 0], ["Zn", "4a", 0.1929, 0.5884, 0.0092], ["P", "4a", 0.2104, 0.4263, 0.5048], ["O", "4a", 0.033, 0.4161, 0.4788], ["O", "4a", 0.2171, 0.9412, 0.7375], ["O", "4a", 0.2272, 0.7869, 0.1405], ["O", "4a", 0.2425, 0.0646, 0.1611]]}}, "notes_on_the_results": {"notes": ["Through its 4 O, Zn shares corners with 4 P. Through its 4 O, P shares corners with 4 Zn. That count leaves out K.", "The crystal lies 10 meV per atom above another structure of this formula, one from the Materials Project in space group P6_3. That structure has a formation energy of −2.317 eV per atom and 14.4 Å³ per atom, and is listed with 168 atoms in its primitive cell. On its own mesh of k-points, that structure's gap is 4.7 eV in r²SCAN.", "The relaxed crystal is itself among the listed phases, one from the Materials Project, and the Materials Project or the COD lists a sample in its space group.", "No moments survive from a start with parallel spins.", "The band gap is indirect, from a point near k = (0.08, 0, 0.25) to Γ. The least direct gap lies at Γ. Here k is in the reciprocal axes of the conventional cell."]}, "run_times": {"relaxation_and_ground_state": ["The learned potential PET-MAD, first guess at the structure, which DFT may not use (28 atoms): 20 s on 4 vCPUs (Intel Xeon).", "r²SCAN single point (28 atoms, 24 k-points, spin-polarised): 36 s on 4 vCPUs (AMD EPYC).", "r²SCAN single point (28 atoms, 90 k-points): 20 s on 16 vCPUs (Intel Xeon).", "r²SCAN relaxation (28 atoms, 24 k-points, 6 steps): 14 s on 16 vCPUs (AMD EPYC).", "r²SCAN single point with band energies, 2 runs (28 atoms, 24 k-points): 15 s (bands at 18 k-points) and 19 s (bands at 36 k-points) on 16 vCPUs (AMD EPYC).", "Together these used 22 vCPU-minutes."]}}